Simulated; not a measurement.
{"formula": "Ag5Au2Zn", "space_group": "Pbam", "property": "Mössbauer parameters", "of": {"nucleus": "197Au"}, "method": {"name": "r²SCAN", "program": "dft", "known_error": "Those of linear gold(I) were 11 to 38% too small, and those of square-planar gold(III) up to 1.9 mm/s off, most of all where the measured one is near zero."}, "notes": ["Spin–orbit coupling is left out, which can move the gradients at and beside Au. In our tests it moved some heavy elements' by next to nothing, and Bi's in Bi₂Se₃ by over half."], "structure": {"cell": {"a": 5.779, "b": 11.534, "c": 4.058}, "sites": [["Ag", "2a", 0, 0, 0], ["Ag", "4g", 0.0207, 0.2531, 0], ["Ag", "4h", 0.2321, 0.8722, 0.5], ["Au", "4h", 0.2272, 0.618, 0.5], ["Zn", "2c", 0, 0.5, 0]], "relaxed_in": "r²SCAN", "starting_structure": "a calculated one from the Alexandria database"}, "values": {"sites": {"Au": {"isomer_shift_mm_per_s": null, "quadrupole_splitting_mm_per_s": -0.46, "Vzz_1e21_V_per_m2": -4.31, "asymmetry": 0.02, "Vzz_axis": "at 89° to its shortest bond (to Zn)"}}}, "ground_state": {"method": "r²SCAN", "program": "dft", "energy_above_hull_meV_per_atom": 17, "magnetic_order": "none"}, "notes_on_the_results": {"notes": ["The parameters are for atoms at rest. Velocities are for the γ ray of 77.3 keV. The splitting has the sign of eQVzz, for the ground level's tabulated quadrupole moment Q of +547 mb (Stone, IAEA, INDC(NDS)-0833, 2021).", "At Au the isomer shift comes out as +1.68 mm/s.", "By Löwdin's projections in the DFT code, Au's d orbitals hold 9.80 electrons, and dxy + dx²−y² − (dxz + dyz)/2 − dz² is 0.00, with z along the axis of Vzz. These counts move charge from anions to cations, so they compare only between sites with like neighbours, and to about 0.03 electron. A positive imbalance makes Vzz more positive, but uneven p orbitals, which aren't counted, often outweigh it.", "The isomer shift is against a source in Pt, from the density at the nucleus by a straight line that is fitted to the measured shifts of 12 sites. It misses those by nearly a fifth of their range, so the shift isn't given as a value."]}, "run_times": {"this_property": ["r²SCAN single point with electric field gradients (16 atoms, 704 k-points): 1.9 min on 4 vCPUs (Intel Xeon).", "r²SCAN single point with electric field gradients on a coarser k-mesh as a check (16 atoms, 324 k-points): 95 s on 4 vCPUs (Intel Xeon).", "r²SCAN single point (16 atoms, 324 k-points): 36 s on 16 vCPUs (Intel Xeon).", "Together these used 24 vCPU-minutes."]}}